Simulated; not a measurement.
{"formula": "In3HfF9", "space_group": "Cc", "property": "effective masses", "method": {"name": "r²SCAN without spin–orbit coupling or phonons, as the bare bands' conductivity masses, averaged over each edge's carriers at 300 K", "program": "The DFT code and BoltzTraP2 26.3.1", "known_error": "In our tests against HSE06 with spin–orbit coupling, r²SCAN's mean masses were 8% off for the electrons of 12 semiconductors and 13% off for the holes of nine, which were mostly too light."}, "notes": ["A carrier's mass is the harmonic mean over directions.", "The distance to the next band is the least at one k-point, among the states within 0.1 eV of the edge.", "Values are capped at 50 mₑ. A heavier mass is only rough, and the interpolation's noise can make it far too light.", "Coordinates of k are in the reciprocal axes of the conventional cell.", "The remaining notes are on the crystal's structure and ground state.", "The gap of a halide in r²SCAN is typically 25 to 35% too narrow, by our tests."], "values": {"electron_mass_mₑ": 2.0, "electron_masses_by_direction_mₑ": {"at 4° from c": 0.97, "along b": 2.2, "at 4° from the normal to the bc plane": 21}, "electron_density_of_states_mass_mₑ": 4.9, "effective_density_of_conduction_states_at_300_K_per_cm3": 2.7e+20, "conduction_bottom_at": "near k = (0, 0.33, 0)", "distance_to_the_next_conduction_band_eV": 0.16, "hole_mass_mₑ": 2.5, "hole_masses_by_direction_mₑ": {"along b": 0.88, "along [10−1]": 13, "at 18° from [101]": "over 50"}, "hole_density_of_states_mass_mₑ": 7.0, "effective_density_of_valence_states_at_300_K_per_cm3": 4.6e+20, "valence_top_at": "Γ", "distance_to_the_next_valence_band_eV": 0.0}, "structure": {"cell": {"a": 14.493, "b": 6.651, "c": 10.814, "beta": 108.64}, "sites": [["In", "4a", 0, 0.0017, 0], ["In", "4a", 0.0205, 0.4122, 0.9563], ["In", "4a", 0.1367, 0.131, 0.3844], ["Hf", "4a", 0.3054, 0.3195, 0.1656], ["F", "4a", 0.0712, 0.0225, 0.7023], ["F", "4a", 0.0914, 0.4443, 0.3397], ["F", "4a", 0.1798, 0.4718, 0.1014], ["F", "4a", 0.2459, 0.1969, 0.2976], ["F", "4a", 0.2527, 0.1281, 0.0203], ["F", "4a", 0.3687, 0.49, 0.0627], ["F", "4a", 0.3745, 0.4899, 0.8113], ["F", "4a", 0.4107, 0.1217, 0.2461], ["F", "4a", 0.4668, 0.1856, 0.9983]], "relaxed_in": "r²SCAN", "starting_structure": "a calculated one from the Alexandria database"}, "ground_state": {"method": "r²SCAN", "program": "dft", "energy_above_hull_meV_per_atom": 68, "magnetic_order": "none"}, "notes_on_the_results": {"notes": ["Holes, whose edge lies at Γ: 0.88 mₑ along b, 13.1 along [10−1] and 110 at 18° from [101], with a harmonic mean of 2.47. Their density-of-states mass, with all bands and valleys, is 6.96 mₑ. At the edge's own wavevector, the next band lies 0.05 eV lower. Among the states within 0.1 eV of the edge, that vertical distance falls to zero."]}, "run_times": {"this_property": ["r²SCAN single point with band energies, 5 runs (26 atoms, 30 k-points): from 23 s (bands at 39 k-points) to 2.9 min (bands at 320 k-points) on 16 vCPUs (AMD EPYC), summing to 7.9 min.", "r²SCAN single point with band energies (26 atoms, 30 k-points, bands at 2 k-points): 30 s on 4 vCPUs (AMD EPYC).", "BoltzTraP2, band interpolation and Boltzmann transport (26 atoms, 4 bands, 524 irreducible k-points): 4 s on 4 vCPUs (AMD EPYC).", "Together these used 2.1 vCPU-hours."]}}